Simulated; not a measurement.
{"formula": "SrLaNiO4", "space_group": "I4mm", "property": "magnetic moments under pressure", "method": {"name": "r²SCAN+U (U = 2.4 eV on Ni), from cells of slightly less and more volume with the shape and atoms relaxed, at 0 K", "program": "dft", "known_error": "In our tests of r²SCAN on three strongly magnetic metals, the net moment's fall with pressure was within 12% of the measured one in two of them, but three times too small in YFe₂, and in 29 crystals whose d ln m/d ln V was 1 or more, another meta-GGA found no magnetic order in half, and typically differed by a factor of two in the rest."}, "notes": ["The remaining notes are on the crystal's structure and ground state.", "r²SCAN+U can choose the wrong magnetic order, or give one to a crystal that really has none."], "caution": "The crystal's structure or ground state is in some doubt; see the notes after the results.", "values": {"log_moment_slope_with_log_volume": 1.37, "hydrostatic_bulk_modulus_GPa": 146}, "structure": {"cell": {"a": 3.832, "c": 12.399}, "sites": [["Sr", "2a", 0, 0, 0], ["La", "2a", 0, 0, 0.2794], ["Ni", "2a", 0, 0, 0.6359], ["O", "2a", 0, 0, 0.4708], ["O", "2a", 0, 0, 0.8015], ["O", "4b", 0, 0.5, 0.1446]], "relaxed_in": "r²SCAN+U (U = 2.4 eV on Ni)", "starting_structure": "a calculated one from the Materials Project"}, "ground_state": {"method": "r²SCAN+U", "program": "dft", "energy_above_hull_meV_per_atom": 6, "magnetic_order": "ferromagnetic", "kind_of_order_is_decided_in_this_method": false}, "notes_on_the_results": {"notes": ["With 2% less and more volume (steps of 0.02 in ln V), and the shape and atoms relaxed, in the same magnetic order, the pressure changes by +3.05 and −2.77 GPa, which is a bulk modulus of 146 GPa. Each 1% of volume changes a by 0.38% and c by 0.25%.", "The integral of the spin density's size, which is 0.22 μB per atom, changes by −2.71% when squeezed and by +2.78% when stretched, so d ln m/d ln V is 1.37. The net moment doesn't change.", "The remaining notes are on the crystal's structure and ground state.", "The crystal lies 6 meV per atom above another structure of this formula, one from our own calculations in space group Cmmm.", "The magnetic order is undecided, since the lowest states are too close to rank with confidence.", "The Ni ions lie on a symmetry axis and, by a rough count from the net moment, may have their d level partly filled, and no run started from a Jahn–Teller distortion that alternates from ion to ion. So r²SCAN+U could have missed a gap that needs such a distortion, or an order of the orbitals or charges.", "The crystal comes out as a metal with its U, which suits insulators: a U favours moments, and an order of charges or orbitals that would open a gap can be missed."]}, "run_times": {"this_property": ["r²SCAN+U relaxation in a fixed cell, 5 runs (7 atoms, 972 k-points, spin-polarised): from 10 s (3 steps) to 25 s (4 steps) on 16 vCPUs (AMD EPYC), summing to 91 s."]}}